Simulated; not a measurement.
{"formula": "ZrNbPd14", "space_group": "P4/mmm", "property": "orbital make-up of the electronic states", "method": {"name": "r²SCAN, with Löwdin's projections of the states", "program": "our DFT code", "known_error": "In our tests on 61 crystals, our DFT code and VASP agreed within 0.05 eV on a centre and 1 point on a share nine times in ten, but another choice of orbitals often changes a share by 10 to 60% of itself, and typically moves a centre by 0.1 eV, or by 0.3 for an early metal's d and 0.7 for a metal's p."}, "notes": ["Our DFT code projects the states on free atoms' orbitals, made orthogonal by Löwdin's method, and our own script averages over energy, so counts and shares are approximate.", "A shell's centre is the mean energy of the middle 80% of its filled states, over all its element's atoms, and its marks are the means around their 10% and 90% points. Its count includes its share of the bonds, so a formally empty shell has one too.", "Energies are from the Fermi level, and states are counted down to −12 eV, or −17 for Zr 4d and Nb 4d. A shell may have gaps between its marks, so its centre is a mean and needn't be a level. Weight in a distant band can pull a mark far out, and the centre too.", "Densities of states are of both spins, and are converged to about 5%, except beside narrow peaks and in dips. Those at the Fermi level are averaged over about 0.1 eV, so beside a steep edge they take in its tail.", "The rest of the states lies in shells that aren't named, such as most elements' outer s, or in no orbital, as between the atoms. Most metals' empty p shells aren't projected on, so their neighbours' counts and shares take in part of that weight."], "structure": {"cell": {"a": 5.583, "c": 7.862}, "sites": [["Zr", "1a", 0, 0, 0], ["Nb", "1c", 0.5, 0.5, 0], ["Pd", "1b", 0, 0, 0.5], ["Pd", "1d", 0.5, 0.5, 0.5], ["Pd", "2e", 0, 0.5, 0.5], ["Pd", "2f", 0, 0.5, 0], ["Pd", "8r", 0.2522, 0.2522, 0.2457]], "relaxed_in": "r²SCAN", "starting_structure": "a calculated one from the Alexandria database"}, "values": {"filled_shells": {"Zr 4d": {"electrons_per_atom": 2.7, "centre_eV": -3.24, "lower_mark_eV": -5.1, "upper_mark_eV": -0.8}, "Nb 4d": {"electrons_per_atom": 3.9, "centre_eV": -3.24, "lower_mark_eV": -5.2, "upper_mark_eV": -0.8}, "Pd 4d": {"electrons_per_atom": 9.3, "centre_eV": -2.73, "lower_mark_eV": -4.7, "upper_mark_eV": -0.7}}, "states_at_the_fermi_level_per_eV_per_atom": 0.85, "mean_states_per_eV_per_atom_in_ranges_from_the_fermi_level": {"−1.5 to 0 eV": 1.4, "−0.3 to 0 eV": 1.02, "0 to 0.3 eV": 0.6, "0 to 1.5 eV": 0.44}, "shares_at_the_fermi_level_percent": {"Pd 4d": 73, "Nb 4d": 7, "Zr 4d": 3, "the rest": 16}, "states_at_the_fermi_level_per_eV_per_atom_of_its_element": {"Zr 4d": 0.42, "Nb 4d": 1.02, "Pd 4d": 0.72}}, "ground_state": {"method": "r²SCAN", "program": "our DFT code", "energy_above_hull_meV_per_atom": 40, "magnetic_order": "none"}, "notes_on_the_results": {"notes": ["Within 1.5 eV of the Fermi level the density of states, per eV and atom and averaged over about 0.1 eV, is highest (1.71) at −0.65 eV. Within 1.5 eV of the Fermi level it is lowest (0.29) at +0.65 eV."]}, "run_times": {"this_property": ["Our DFT code, r²SCAN single point with density of states (16 atoms, 245 k-points, 1,296-point k-mesh for the density of states): 60 s on 16 vCPUs (Intel Xeon)."]}}